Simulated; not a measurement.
{"formula": "Sr4N2BrCl", "space_group": "P2/m", "property": "Bader charges", "method": {"name": "r²SCAN, with Bader's analysis of the density", "program": "our DFT code", "known_error": "In our tests on over 100 crystals, our DFT code's and VASP's mean charges of an element differed by 0.01 e in the median, and by about 0.3 e at most, in perchlorates, where our DFT code's match a calculation with all the electrons."}, "notes": ["A Bader charge is not an oxidation state: in a salt it's usually smaller, and in an alloy it also counts how the atoms share the space.", "Our own script averages the atoms' charges, and gives any maximum of the density on a bond between two like atoms of a non-metal or metalloid to those atoms.", "The remaining notes are on the crystal's structure and ground state.", "The gap in r²SCAN is typically 20 to 30% too narrow, by our tests."], "structure": {"cell": {"a": 6.772, "b": 3.912, "c": 7.537, "beta": 107.48}, "sites": [["Sr", "2m", 0.2733, 0, 0.8153], ["Sr", "2n", 0.231, 0.5, 0.187], ["N", "1a", 0, 0, 0], ["N", "1e", 0.5, 0.5, 0], ["Br", "1f", 0, 0.5, 0.5], ["Cl", "1g", 0.5, 0, 0.5]], "relaxed_in": "r²SCAN", "starting_structure": "a calculated one from the Materials Project"}, "values": {"mean_charges_e": {"Sr": 1.44, "N": -2.02, "Br": -0.84, "Cl": -0.87}, "mean_basin_volumes_Å3": {"Sr": 19.1, "N": 22.9, "Br": 35.8, "Cl": 32.4}}, "ground_state": {"method": "r²SCAN", "program": "our DFT code", "energy_above_hull_meV_per_atom": 4, "magnetic_order": "none"}, "run_times": {"this_property": ["Our DFT code, r²SCAN single point with Bader charges (8 atoms, 210 k-points): 14 s on 4 vCPUs (Intel Xeon)."]}}